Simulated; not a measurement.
{"formula": "Ag3VTe4", "space_group": "P-43m", "property": "electronic permittivity and Born charges", "method": {"name": "HSE06 perturbation theory, with the ions held, on the structure from r²SCAN+rVV10", "program": "dft", "known_error": "In our tests of HSE06 on 19 crystals without moments, the electronic permittivity was typically 2% from the measured one, and at worst 35% too low."}, "notes": ["The indices and the reflectance, at normal incidence, hold well below the gap and above the vibrations, and the polarisability is by Clausius and Mossotti's relation.", "Tensors have x along a and y in the plane of a and b, and a Born tensor is that of the atom at its site's listed position, with a row for each direction of the field.", "The structure's stability wasn't tested in HSE06.", "The values leave out spin–orbit coupling.", "The remaining notes are on the crystal's structure and ground state.", "r²SCAN+rVV10 puts Cu's and Ag's filled d levels too high, so such a compound's gap is typically 0.6 to 1.1 eV too narrow, and can close."], "caution": "Some of these results are doubtful; see the notes after them.", "values": {"electronic_permittivity": 7.17, "refractive_index": 2.68, "principal_refractive_indices": [2.677, 2.677, 2.677], "birefringence": 0.0, "reflectance_below_the_gap": 0.208, "electronic_polarisability_Å3_per_formula_unit": 40.5, "electronic_permittivity_tensor": [[7.17, 0, 0], [0, 7.17, 0], [0, 0, 7.17]], "born_charges_e": [{"site": "Ag", "mean": 0.22, "tensor": [[0.36, 0, 0], [0, 0.15, 0], [0, 0, 0.15]]}, {"site": "V", "mean": 1.2}, {"site": "Te", "mean": -0.46, "tensor": [[-0.46, -0.78, -0.78], [-0.78, -0.46, -0.78], [-0.78, -0.78, -0.46]]}]}, "structure": {"cell": {"a": 6.316}, "sites": [["Ag", "3c", 0, 0.5, 0.5], ["V", "1b", 0.5, 0.5, 0.5], ["Te", "4e", 0.2602, 0.2602, 0.2602]], "relaxed_in": "r²SCAN+rVV10", "starting_structure": "a calculated one, made by putting other elements into a structure from the Materials Project or the Crystallography Open Database and relaxing it with the learned potential PET-OMat"}, "ground_state": {"method": "r²SCAN+rVV10", "program": "dft", "energy_above_hull_meV_per_atom": 105, "magnetic_order": "none"}, "notes_on_the_results": {"notes": ["Where the gap without exact exchange is narrow or closed, as it is here, HSE06's electronic permittivity can be far off."]}, "run_times": {"this_property": ["HSE06 single point (8 atoms, 32 k-points): 10 s on 16 vCPUs (AMD EPYC).", "HSE06 DFPT permittivity and Born charges with their ground state (8 atoms, 32 k-points, further k-points of its own for the field's response): 48 s on 32 vCPUs (AMD EPYC).", "Together these used 28 vCPU-minutes."]}}